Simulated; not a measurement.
{"series": "Rh(C2H4)Cl2* → RhCl2* + C2H4*, on the clean faces of conductors", "what_changes": "the face", "about": "These values are gathered from the members' own records, and the series may have further members that aren't given here. A pair of members is compared in the methods that have both. The methods disagree on it if two put it in opposite orders, each by more than any stated margin, and it's otherwise too close to tell if one is within that margin. Signs are counted likewise. A percentage is null where the mean size is within the margin. Agreement between methods doesn't show that they're right.", "quantities": [{"quantity": "the reaction's energy, in eV", "methods_and_checks": ["Plane-wave PAW DFT. rev-vdW-DF2 made the structures and vibrations, from starts that learned potentials proposed, and r²SCAN+rVV10, optB88-vdW and RPBE are single points on those structures. optB88-vdW is close kin to rev-vdW-DF2, so their agreement shows little, and RPBE has no dispersion, so it binds large fragments too weakly. A star marks what is adsorbed. Each fragment is alone in its cell on a clean face, where a film that grows is crowded and rough. Energies are electronic, with no zero-point energy unless they say so. Against 9 binding energies of H, O and small molecules on Ru, Rh and Ir, derived from measurements, the mean absolute error was 0.33 eV (29% of the mean size) in rev-vdW-DF2, 0.49 (43%) in r²SCAN+rVV10, 0.33 (29%) in optB88-vdW and 0.29 (25%) in RPBE. In rev-vdW-DF2, all of them were too strong. RPBE's error is mostly that of NH₃ and two alkanes, which it binds too weakly or not at all. In rev-vdW-DF2, 7 differences between them of over 0.2 eV (0.61 on average) were 25% off, and 100% had the right sign. So rev-vdW-DF2 missed our pass mark (0.2 eV and 25%, with differences under 50% off and 85% right in sign). Trends between faces are barely tested. No measured case had a halogen, a precursor or a large ligand, or was on Mo or a compound. In all 26 whole reactions that were checked against tabulated enthalpies (of metal halides, carbonyls and RuO₄), all four methods put the way from the gaseous precursor to the film too far uphill, by a mean 1.6 to 1.9 eV a molecule (47% to 57% of the mean size). Their spread doesn't show this error, and how it's shared among the steps is unknown."], "members": [{"member": "Rh(111)", "rev-vdW-DF2": -0.03, "r²SCAN+rVV10": -0.09, "optB88-vdW": -0.01, "RPBE": 0.12}, {"member": "RhAl(110)", "rev-vdW-DF2": -0.4, "r²SCAN+rVV10": -0.38, "optB88-vdW": -0.35, "RPBE": -0.37}], "agreement": {"margin": 0.05, "all methods but RPBE": {"on_each_member's_sign": {"agree": 1, "disagree": 0, "too_close_to_tell": 1}, "on_each_pair's_order": {"agree": 1, "disagree": 0}}, "all methods": {"on_each_member's_sign": {"agree": 1, "disagree": 1}, "on_each_pair's_order": {"agree": 1, "disagree": 0}}, "r²SCAN+rVV10 against rev-vdW-DF2": {"on_each_member's_sign": {"agree": 1, "disagree": 0, "too_close_to_tell": 1}, "on_each_pair's_order": {"agree": 1, "disagree": 0}, "mean_difference": -0.02, "mean_absolute_difference_as_percent_of_the_mean_size": 18.6, "mean_absolute_difference_in_changes_between_members_as_percent_of_their_mean_size": 21.6}, "optB88-vdW against rev-vdW-DF2": {"on_each_member's_sign": {"agree": 1, "disagree": 0, "too_close_to_tell": 1}, "on_each_pair's_order": {"agree": 1, "disagree": 0}, "mean_difference": 0.035, "mean_absolute_difference_as_percent_of_the_mean_size": 16.3, "mean_absolute_difference_in_changes_between_members_as_percent_of_their_mean_size": 8.1}, "RPBE against rev-vdW-DF2": {"on_each_member's_sign": {"agree": 1, "disagree": 0, "too_close_to_tell": 1}, "on_each_pair's_order": {"agree": 1, "disagree": 0}, "mean_difference": 0.09, "mean_absolute_difference_as_percent_of_the_mean_size": 41.9, "mean_absolute_difference_in_changes_between_members_as_percent_of_their_mean_size": 32.4}}}, {"quantity": "the barrier, as the rise from the reactants to the highest of them, the top and the products, in eV", "methods_and_checks": ["Plane-wave PAW DFT. rev-vdW-DF2 made the structures and vibrations, from starts that learned potentials proposed, and r²SCAN+rVV10, optB88-vdW and RPBE are single points on those structures. optB88-vdW is close kin to rev-vdW-DF2, so their agreement shows little, and RPBE has no dispersion, so it binds large fragments too weakly. A star marks what is adsorbed. Each fragment is alone in its cell on a clean face, where a film that grows is crowded and rough. Energies are electronic, with no zero-point energy unless they say so. Against 15 barriers of small molecules on Ru, Rh, Ir and NiAl, derived from measurements (three are those of functionals that match molecular beams, one of them RPBE), the mean absolute error was 0.41 eV (46% of the mean size) in rev-vdW-DF2, 0.50 (55%) in r²SCAN+rVV10, 0.35 (39%) in optB88-vdW and 0.16 (18%) in RPBE. On average rev-vdW-DF2 put the 7 from the gas 0.56 eV (77%) too low, the 5 splittings on the surface 0.29 eV (31%) too low and the 3 recombinations 0.28 eV (22%) too high. In rev-vdW-DF2, 29 differences between them of over 0.2 eV (0.87 on average) were 58% off, and 86% had the right sign. So rev-vdW-DF2 missed our pass mark (0.2 eV and 25%, with differences under 50% off and 85% right in sign). RPBE met it. Trends between faces are barely tested. No measured case had a halogen, a precursor or a large ligand, or was on Mo or a silicide. In all 26 whole reactions that were checked against tabulated enthalpies (of metal halides, carbonyls and RuO₄), all four methods put the way from the gaseous precursor to the film too far uphill, by a mean 1.6 to 1.9 eV a molecule (47% to 57% of the mean size). Their spread doesn't show this error, and how it's shared among the steps is unknown."], "members": [{"member": "Rh(111)", "rev-vdW-DF2": 0.4, "r²SCAN+rVV10": 0.41, "optB88-vdW": 0.4, "RPBE": 0.61}, {"member": "RhAl(110)", "note": "The reactants are still whole on both sides of this saddle, so it only changes how they're bound.", "rev-vdW-DF2": 0.57, "r²SCAN+rVV10": 0.59, "optB88-vdW": 0.57, "RPBE": 0.71}], "agreement": {"margin": 0.05, "all methods but RPBE": {"on_each_member's_sign": {"agree": 2, "disagree": 0}, "on_each_pair's_order": {"agree": 1, "disagree": 0}}, "all methods": {"on_each_member's_sign": {"agree": 2, "disagree": 0}, "on_each_pair's_order": {"agree": 1, "disagree": 0}}, "r²SCAN+rVV10 against rev-vdW-DF2": {"on_each_member's_sign": {"agree": 2, "disagree": 0}, "on_each_pair's_order": {"agree": 1, "disagree": 0}, "mean_difference": 0.015, "mean_absolute_difference_as_percent_of_the_mean_size": 3.1, "mean_absolute_difference_in_changes_between_members_as_percent_of_their_mean_size": 5.9}, "optB88-vdW against rev-vdW-DF2": {"on_each_member's_sign": {"agree": 2, "disagree": 0}, "on_each_pair's_order": {"agree": 1, "disagree": 0}, "mean_difference": 0.0, "mean_absolute_difference_as_percent_of_the_mean_size": 0.0, "mean_absolute_difference_in_changes_between_members_as_percent_of_their_mean_size": 0.0}, "RPBE against rev-vdW-DF2": {"on_each_member's_sign": {"agree": 2, "disagree": 0}, "on_each_pair's_order": {"agree": 1, "disagree": 0}, "mean_difference": 0.175, "mean_absolute_difference_as_percent_of_the_mean_size": 36.1, "mean_absolute_difference_in_changes_between_members_as_percent_of_their_mean_size": 41.2}}}]}